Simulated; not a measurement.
{"formula": "CaCuSi2", "space_group": "Cmcm", "property": "relaxed structure and formation energy", "method": {"name": "r²SCAN", "program": "dft", "known_error": "On alloys and other crystals with few anions or none in our tests, it missed measured formation enthalpies by 0.05 eV per atom and volumes by 1.5% on average. Its competing phases and elements may have used any of our builds. Put on one zero, their energies agreed within 0.13 meV per atom in nine of ten, but about one magnetic run in fifty ended in another state."}, "notes": ["A learned potential took the relaxation's first steps, and DFT finished it. No distortion of lower symmetry was looked for, except any that an order of spins or orbitals brings, so the crystal may be unstable against one.", "The hull is built from a list of measured and predicted phases of these elements, in the same method. Most of those were relaxed by a learned potential and then loosely by DFT, which in a few left the potential's cell as it was.", "In our tests the cohesive energies of 22 transition metals missed by 0.4 eV per atom on average, and a compound carries its elements' errors in proportion.", "The states at the Fermi level are averaged over about 0.1 eV.", "A label such as Si1 counts that element's sites, in the structure's order.", "The formation energy is relative to fcc Ca, fcc Cu and diamond Si."], "structure": {"cell": {"a": 4.106, "b": 17.456, "c": 3.899}, "sites": [["Ca", "4c", 0, 0.1057, 0.25], ["Cu", "4c", 0, 0.3281, 0.25], ["Si", "4c", 0, 0.4623, 0.25], ["Si", "4c", 0, 0.7512, 0.25]], "relaxed_in": "r²SCAN", "before_relaxation": {"source": "a calculated one from the Open Quantum Materials Database", "space_group": "Cmcm", "cell": {"a": 4.103, "b": 17.494, "c": 3.913}, "sites": [["Ca", "4c", 0, 0.1056, 0.25], ["Cu", "4c", 0, 0.3289, 0.25], ["Si", "4c", 0, 0.4626, 0.25], ["Si", "4c", 0, 0.7514, 0.25]]}}, "values": {"formation_energy_eV_per_atom": -0.425, "energy_above_hull_meV_per_atom": 39, "cohesive_energy_eV_per_atom": 4.25, "band_gap_eV": 0.0, "states_at_fermi_level_per_eV_per_atom": 0.26, "unenhanced_sommerfeld_coefficient_mJ_per_K2_per_mol_of_atoms": 0.61, "density_g_per_cm3": 3.8, "volume_Å3_per_atom": 17.46, "magnetic_order": "none", "dimensions_of_bonding": 3, "is_polar": false, "nearest_neighbours_Å": {"Cu–Si": 2.34, "Ca–Cu": 3.06}, "neighbours": {"Ca": "4 Cu at 3.06 Å and 10 Si at 3.07 to 3.27 Å", "Cu": "5 Si (1 at 2.34, 2 at 2.39 and 2 at 2.45 Å) and 4 Ca at 3.06 Å", "Si1": "1 Cu at 2.34 Å, 2 Si at 2.35 Å and 6 Ca (4 at 3.07 and 2 at 3.24 Å)", "Si2": "4 Cu (2 at 2.39 and 2 at 2.45 Å), 4 Si at 2.83 Å and 4 Ca (2 at 3.17 and 2 at 3.27 Å) [distorted cuboctahedron]"}, "shortest_distances_of_other_pairs_Å": {"Ca–Ca": 3.9, "Cu–Cu": 3.9}, "lowest_mixture_of_other_formulas": [{"formula": "Ca2CuSi3", "space_group": "Fmmm", "share_of_atoms": 0.5, "formation_energy_eV_per_atom": -0.568, "structure_is_by_analogy": true}, {"formula": "CaCu2Si2", "space_group": "I4/mmm", "share_of_atoms": 0.417, "formation_energy_eV_per_atom": -0.432, "structure_is_from": "the Materials Project"}, {"formula": "Si", "share_of_atoms": 0.083}], "energy_above_that_mixture_meV_per_atom": 39}, "notes_on_the_results": {"notes": ["Another structure of this formula, one from Alexandria in space group P2_1/m, lies 5 meV per atom below the crystal, which counts as a tie, and has nearly the same volume.", "No moments survive from a start with parallel spins."]}, "run_times": {"relaxation_and_ground_state": ["The learned potential PET-MAD, first guess at the structure, which DFT may not use (8 atoms): 23 s on 4 vCPUs (Intel Xeon).", "r²SCAN single point, 4 runs (8 atoms): from 8 s (64 k-points, spin-polarised) to 16 s (630 k-points) on 4 vCPUs (AMD EPYC), summing to 45 s.", "r²SCAN relaxation (8 atoms, 270 k-points, 7 steps): 10 s on 16 vCPUs (AMD EPYC).", "r²SCAN single point with band energies (8 atoms, 320 k-points, bands at 270 k-points): 8 s on 16 vCPUs (AMD EPYC).", "Together these used 9.3 vCPU-minutes."]}}